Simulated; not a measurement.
{"formula": "PtAgAu4", "space_group": "Cmc2_1", "property": "plasma frequency and Fermi velocity", "method": {"name": "r²SCAN", "program": "The DFT code and BoltzTraP2 26.3.1", "known_error": "In our tests on 28 metals, its plasma frequencies missed the measured ones by 13% in the median and were mostly too high, most of all in the magnets Fe and FeSn, at 1.7 and 2.6 times the measured."}, "notes": ["BoltzTraP2 interpolated the bands from 501 irreducible k-points. The sums over the Fermi surface are at 300 K, without spin–orbit coupling. The plasma frequency is Drude's, unscreened. All electrons are taken to have one mean free path λ, which isn't calculated. Correlations that make electrons heavier are left out."], "values": {"plasma_frequency_eV": 6.52, "rms_fermi_velocity_1e5_m_per_s": 9.14, "resistivity_times_mean_free_path_1e-16_ohm_m2": 11.0, "lowest_plasma_frequency_eV": 5.95, "highest_plasma_frequency_eV": 7.39, "resistivity_times_mean_free_path_along_best_axis_1e-16_ohm_m2": 7.8, "resistivity_times_mean_free_path_along_worst_axis_1e-16_ohm_m2": 14.8}, "structure": {"cell": {"a": 2.866, "b": 14.916, "c": 9.579}, "sites": [["Pt", "4a", 0, 0.1649, 0], ["Ag", "4a", 0, 0.2783, 0.2517], ["Au", "4a", 0, 0.0573, 0.7504], ["Au", "4a", 0, 0.171, 0.4992], ["Au", "4a", 0, 0.3874, 0.745], ["Au", "4a", 0, 0.4988, 0.9988]], "relaxed_in": "r²SCAN", "starting_structure": "a calculated one from the Alexandria database"}, "ground_state": {"method": "r²SCAN", "program": "dft", "energy_above_hull_meV_per_atom": 25, "magnetic_order": "none"}, "notes_on_the_results": {"notes": ["The plasma frequency is 7.39 eV along a, 6.11 along b and 5.95 along c, with a root mean square of 6.52. On their own k-mesh, these sums have 0.33 states per eV and atom at the Fermi level.", "The resistivity times λ is 7.80 × 10⁻¹⁶ Ω m² along a, 13.0 along b and 14.8 along c, with a harmonic mean of 11.0."]}, "run_times": {"this_property": ["r²SCAN single point with band energies, 5 runs (12 atoms, 240 k-points): from 33 s (bands at 88 k-points) to 1.8 min (bands at 320 k-points) on 16 vCPUs (Intel Xeon), summing to 6.4 min.", "BoltzTraP2, band interpolation and Boltzmann transport, 3 runs (12 atoms, 10 bands): from 12 s (88 irreducible k-points) to 16 s (501 irreducible k-points) on 4 vCPUs (AMD EPYC), summing to 40 s.", "Together these used 1.8 vCPU-hours."]}}